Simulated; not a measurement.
{"formula": "Ti2VSb", "space_group": "Ama2", "property": "Bader charges", "method": {"name": "r²SCAN, with Bader's analysis of the density", "program": "our DFT code", "known_error": "In our tests on over 100 crystals, our DFT code's and VASP's mean charges of an element differed by 0.01 e in the median, and by about 0.3 e at most, in perchlorates, where our DFT code's match a calculation with all the electrons."}, "notes": ["Sites are numbered by element in the order of the structure's list, and are given only where an element's atoms differ by 0.05 e or more.", "A Bader charge is not an oxidation state: in a salt it's usually smaller, and in an alloy it also counts how the atoms share the space.", "Our own script averages the atoms' charges, and gives any maximum of the density on a bond between two like atoms of a non-metal or metalloid to those atoms.", "Electrons between the atoms, as in an electride, count as an atom's unless the density has a maximum there.", "The values leave out spin–orbit coupling.", "The remaining notes are on the crystal's structure and ground state.", "r²SCAN can give a metal moments that are too large, or that the real one lacks, and can choose the wrong order."], "caution": "The crystal's structure or ground state is in some doubt; see the notes after the results.", "structure": {"cell": {"a": 5.102, "b": 7.31, "c": 7.261}, "sites": [["Ti", "4a", 0, 0, 0], ["Ti", "4b", 0.25, 0.1213, 0.3739], ["V", "4b", 0.25, 0.376, 0.1245], ["Sb", "4b", 0.25, 0.2486, 0.7488]], "relaxed_in": "r²SCAN", "starting_structure": "a calculated one from the Open Quantum Materials Database"}, "values": {"mean_charges_e": {"Ti": 0.78, "V": 0.12, "Sb": -1.67}, "charges_of_unlike_sites_e": {"Ti1": 0.72, "Ti2": 0.84}, "mean_basin_volumes_Å3": {"Ti": 12.8, "V": 15.2, "Sb": 26.9}}, "ground_state": {"method": "r²SCAN", "program": "our DFT code", "energy_above_hull_meV_per_atom": 47, "magnetic_order": "antiferromagnetic"}, "notes_on_the_results": {"notes": ["The remaining notes are on the crystal's structure and ground state.", "In its magnetic order, a distortion shifts atoms by up to 0.04 Å, which is averaged out in the structure that is given."]}, "run_times": {"this_property": ["Our DFT code, r²SCAN single point with Bader charges (32 atoms, 192 k-points, spin-polarised): 4.2 min on 16 vCPUs (AMD EPYC)."]}}